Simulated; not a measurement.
{"formula": "ScCo4P2", "space_group": "P4_2/mnm", "property": "magnetic moments under pressure", "method": {"name": "r²SCAN, from cells of slightly less and more volume with the shape and atoms relaxed, at 0 K", "program": "dft", "known_error": "In our tests of r²SCAN on three strongly magnetic metals, the net moment's fall with pressure was within 12% of the measured one in two of them, but three times too small in YFe₂, and in 29 crystals whose d ln m/d ln V was 1 or more, another meta-GGA found no magnetic order in half, and typically differed by a factor of two in the rest."}, "notes": ["The remaining notes are on the crystal's structure and ground state.", "r²SCAN puts the magnetic metals Cr, Fe and Co too low in energy beside many of their compounds, so one that has been made can seem unstable, most of all where that element is among its competing phases.", "r²SCAN can give a metal moments that are too large, or that the real one lacks, and can choose the wrong order."], "caution": "The crystal's structure or ground state is in some doubt; see the notes after the results.", "values": {"log_moment_slope_with_log_volume": 2.42, "hydrostatic_bulk_modulus_GPa": 189}, "structure": {"cell": {"a": 6.864, "c": 3.531}, "sites": [["Sc", "2a", 0, 0, 0], ["Co", "8i", 0.1632, 0.5786, 0], ["P", "4f", 0.2767, 0.2767, 0]], "relaxed_in": "r²SCAN", "starting_structure": "a calculated one, made by putting other elements into a structure from the Materials Project or the Crystallography Open Database and relaxing it with the learned potential PET-OMat"}, "ground_state": {"method": "r²SCAN", "program": "dft", "energy_above_hull_meV_per_atom": 49, "magnetic_order": "antiferromagnetic"}, "notes_on_the_results": {"notes": ["With 2% less and more volume (steps of 0.02 in ln V), and the shape and atoms relaxed, in the same magnetic order, the pressure changes by +3.97 and −3.60 GPa, which is a bulk modulus of 189 GPa. Each 1% of volume changes a by 0.33% and c by 0.33%.", "The integral of the spin density's size, which is 0.72 μB per atom, changes by −4.87% when squeezed and by +4.80% when stretched, so d ln m/d ln V is 2.42.", "The remaining notes are on the crystal's structure and ground state.", "Against the structure on which the magnetic orders were first compared, the lowest one's relaxation strains the crystal by up to 1.8% and shifts atoms by up to 0.05 Å."]}, "run_times": {"this_property": ["r²SCAN relaxation in a fixed cell, 5 runs (14 atoms, 504 k-points, spin-polarised): from 40 s (2 steps) to 66 s (4 steps) on 16 vCPUs (Intel Xeon), summing to 4.3 min."]}}